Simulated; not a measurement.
{"title": "Hf dissolved in Mo₃Si", "series": ["Guests in Mo₃Si, on the Mo site", "Guests in Mo₃Si, on the Si site", "Hf in silicides, on a metal's site", "Hf in silicides, on a non-metal's site"], "method": "Plane-wave PAW DFT in our DFT code, in a neutral periodic cell of the ideal crystal, of fixed size, at 0 K, with no zero-point energy or spin–orbit coupling. The learned potential PET-MAD-S 1.6 proposed starting structures, and gives none of the values. r²SCAN relaxed them with quicker settings: a 2×2×2 k-mesh, a smearing of 0.2 eV, coarser grids, larger cores for a host's late metals, and plane waves that fade out around 390 eV. r²SCAN's energies are single points at those structures, on a 5×5×5 mesh (interpolated from a coarser one) with that cutoff at 450 eV and a search for lower electronic and magnetic states, and are extrapolated from a smearing of 0.1 eV to none. PBEsol, RPBE and optB86b-vdW gave single points on the coarse mesh, with spin only where r²SCAN has moments and with those structures stretched to each one's own lattice, and take r²SCAN's correction for the mesh.", "definitions": "A solution energy is that of putting one guest atom in the crystal, and is positive where that costs energy. The guest comes from hexagonal close-packed Hf. A removed host atom goes to a reservoir at either of two limits. Each is where the host meets that pure element (body-centred cubic Mo; diamond-cubic Si) or, if that comes first, where the other element's vacancies cost nothing. Each method has its own limits, which are named as in r²SCAN. These are outer bounds, which ignore antisites, the host's other compounds and any that the guest would form. A relaxation volume is by how much the defect would swell a free crystal, from the cell's pressure. The strain energy is roughly what that swelling would take off the solution energy, and hasn't been taken off. A route's highest saddle includes the making of any vacancy, and so is its activation energy in equilibrium, along its easiest direction. Routes and sites that aren't listed aren't compared, and may be lower.", "known_errors": "These solution energies haven't been checked against measurements. In compounds, activation energies were on average 51% off the measured ones, and 9 of 10 were too high. That misses our mark for the values. In tests, a final mesh 1.6 times as dense moved 9 solution energies by 0.03 eV on average (0.9% of their size, and 0.06 eV at most). Cells of twice the size moved 15 solution energies by 0.05 eV on average (1.4% of their size, and 0.19 eV at most). VASP in our DFT code's place moved 9 solution energies by 0.01 eV on average (0.3% of their size, and 0.03 eV at most).", "host": {"name": "Mo₃Si", "structure": "Cr₃Si type (A15)", "space_group": "Pm-3n (223)", "r²SCAN lattice constants, Å": [4.884, 4.884, 4.884], "r²SCAN bulk modulus, GPa": 264, "supercell": "128 sites, at least 13.81 Å from their images", "formation energy, eV per atom": {"r²SCAN": -0.33, "PBEsol": -0.37, "RPBE": -0.31, "optB86b-vdW": -0.31}, "r²SCAN mean Bader charges, e": {"Mo": 0.21, "Si": -0.62}, "r²SCAN chemical potentials, in eV from the pure elements'": {"Mo-rich": {"Mo": 0.0, "Si": -1.32}, "Si-rich": {"Mo": -0.44, "Si": 0.0}}}, "sites": {"on the Mo site": {"solution energy, eV": {"against pure Mo": {"r²SCAN": -0.13, "PBEsol": -0.1, "RPBE": 0.0, "optB86b-vdW": -0.13}, "Mo-rich": {"r²SCAN": -0.13, "PBEsol": -0.1, "RPBE": 0.0, "optB86b-vdW": -0.13}, "Si-rich": {"r²SCAN": -0.57, "PBEsol": -0.6, "RPBE": -0.41, "optB86b-vdW": -0.54}}, "agreement": "r²SCAN, PBEsol, RPBE and optB86b-vdW put its value against pure Mo from -0.13 to 0.00 eV, a spread of 100% of r²SCAN's value.", "in r²SCAN": {"guest's nearest atoms' distances, Å": {"Mo": [2.49, 2.49, 3.01, 3.01, 3.01, 3.01, 3.01, 3.01, 3.01, 3.01], "Si": [2.75, 2.75, 2.76, 2.76]}, "guest's Bader charge, e": 1.23, "guest's Bader volume, Å³": 12.3, "guest's moment, μB": 0.0, "relaxation volume, Å³": 4.6, "those distances in the perfect crystal, Å": {"Mo": [2.44, 2.44, 2.99, 2.99, 2.99, 2.99, 2.99, 2.99, 2.99, 2.99], "Si": [2.73, 2.73, 2.73, 2.73]}, "guest's distance from the site, Å": 0.0, "largest move of a host atom, Å": 0.05, "strain energy of the fixed cell, eV": 0.01, "atoms around the guest (x y z from it, Å)": "Mo 2.49 0.00 0.00; Mo -2.49 0.00 0.00; Si 1.23 2.46 0.00; Si 1.24 -2.46 0.00; Si -1.24 0.00 -2.46; Si -1.24 0.00 2.46; Mo -1.23 -2.46 -1.22; Mo -1.23 -2.46 1.22; Mo -1.23 2.46 1.23; Mo -1.23 2.46 -1.22; Mo 1.23 1.23 -2.46; Mo 1.23 -1.23 -2.46; Mo 1.23 -1.23 2.46; Mo 1.23 1.23 2.46"}}, "on the Si site": {"solution energy, eV": {"against pure Si": {"r²SCAN": 2.24, "PBEsol": 2.38, "RPBE": 2.13, "optB86b-vdW": 2.06}, "Mo-rich": {"r²SCAN": 0.92, "PBEsol": 0.9, "RPBE": 0.91, "optB86b-vdW": 0.84}, "Si-rich": {"r²SCAN": 2.24, "PBEsol": 2.38, "RPBE": 2.13, "optB86b-vdW": 2.06}}, "agreement": "r²SCAN, PBEsol, RPBE and optB86b-vdW put its value against pure Si from 2.06 to 2.38 eV, a spread of 14% of r²SCAN's value.", "in r²SCAN": {"guest's nearest atoms' distances, Å": {"Mo": [2.8, 2.8, 2.8, 2.8, 2.81, 2.81, 2.81, 2.81, 2.81, 2.81, 2.81, 2.81]}, "guest's Bader charge, e": 1.16, "guest's Bader volume, Å³": 12.6, "guest's moment, μB": 0.0, "relaxation volume, Å³": 10.1, "those distances in the perfect crystal, Å": {"Mo": [2.73, 2.73, 2.73, 2.73, 2.73, 2.73, 2.73, 2.73, 2.73, 2.73, 2.73, 2.73]}, "guest's distance from the site, Å": 0.0, "largest move of a host atom, Å": 0.08, "strain energy of the fixed cell, eV": 0.05, "atoms around the guest (x y z from it, Å)": "Mo 1.23 0.00 2.52; Mo 1.23 0.00 -2.52; Mo -1.23 0.00 -2.52; Mo -1.24 0.00 2.52; Mo -2.52 -1.23 0.00; Mo 0.00 -2.52 1.23; Mo -2.52 1.23 0.00; Mo 2.52 1.23 0.00; Mo 0.00 -2.52 -1.23; Mo 0.00 2.52 -1.23; Mo 0.00 2.52 1.23; Mo 2.52 -1.23 0.00"}}}, "compared": {"Mo-rich": {"lowest of these sites": {"r²SCAN": "Mo site", "PBEsol": "Mo site", "RPBE": "Mo site", "optB86b-vdW": "Mo site"}, "each route's highest saddle over the guest on its lowest site, eV": {"by Mo vacancies": {"r²SCAN": 5.4, "PBEsol": 5.4, "RPBE": 4.89, "optB86b-vdW": 5.13}}}, "Si-rich": {"lowest of these sites": {"r²SCAN": "Mo site", "PBEsol": "Mo site", "RPBE": "Mo site", "optB86b-vdW": "Mo site"}, "each route's highest saddle over the guest on its lowest site, eV": {"by Mo vacancies": {"r²SCAN": 4.96, "PBEsol": 4.91, "RPBE": 4.48, "optB86b-vdW": 4.72}}}}, "run_times": ["r²SCAN relaxation of the perfect supercell, in our DFT code (128 atoms): 153 s on 16 vCPUs (Intel Xeon).", "r²SCAN single points at the full cutoff, on the fine mesh with a search for lower electronic states, and on the coarse mesh, in our DFT code, 3 runs (128 atoms): 42 to 44 s each on one H100.", "single points in PBEsol, RPBE, optB86b-vdW, in our DFT code, 3 runs (128 atoms): 12 to 14 s each on one H100.", "relaxations of a reference crystal or molecule in each functional, in our DFT code, 8 runs (1 to 8 atoms): 5 to 24 s each on 8 vCPUs (AMD EPYC).", "a search for single sites' forms with the learned potential PET-MAD-S 1.6, which only proposes structures, 2 runs (128 atoms): 121 to 154 s each on 4 vCPUs (AMD EPYC).", "r²SCAN relaxations of one site, in our DFT code, 2 runs (128 atoms): 117 to 121 s each on 8 vCPUs (AMD EPYC 9755)."]}